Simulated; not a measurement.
{"formula": "BiInO4", "space_group": "P2/c", "property": "surface energy and band edges", "of": {"face": "(1 1 1)", "termination": "O, with O at 0.90 Å beneath it as cut"}, "method": {"name": "r²SCAN on a slab", "program": "dft", "known_error": "In our r²SCAN tests on ten faces, ionisation energies were 0.8 eV too low on average and up to 1.7 (MgO and ZnO), and seven faces' affinities 0.4 eV off on average and up to 1.2; the surface energy is untested."}, "notes": ["The band edges are the crystal's own, and leave out the face's states in the gap.", "The cut isn't flat, but goes round some atoms.", "The cut breaks 11.7 In–O (2.14 to 2.20 Å) and 3.9 Bi–O (2.18 Å) bonds per nm², for the two new faces together.", "The slab is bare and stoichiometric. A learned potential (PET-OMat) chose its cut and starting positions, from which r²SCAN relaxed it, with its middle held. A reconstruction may have been missed.", "The remaining notes are on the crystal's structure and ground state.", "The gap of an oxide of Zn, Cd, In or tetravalent Sn in r²SCAN is often half the real one."], "caution": "Some of these results are doubtful; see the notes after them.", "structure": {"cell": {"a": 4.947, "b": 5.876, "c": 5.395, "beta": 91.66}, "sites": [["Bi", "2e", 0, 0.1746, 0.25], ["In", "2f", 0.5, 0.6725, 0.25], ["O", "4g", 0.2277, 0.0991, 0.9301], ["O", "4g", 0.2663, 0.3965, 0.4183]], "relaxed_in": "r²SCAN", "starting_structure": "a calculated one from the Open Quantum Materials Database", "slab": {"atoms": 72, "thickness_A": 18.4, "surface_cell": {"a": 7.42, "b": 7.68, "gamma": 63.7}}}, "values": {"surface_energy_J_per_m2": 0.87, "ionisation_energy_eV": 5.97, "electron_affinity_eV": 5.74, "ionisation_energy_hse06_eV": null, "electron_affinity_hse06_eV": null, "filled_surface_states_above_valence_top_eV": 0.74, "tensile_surface_stress_averaged_over_directions_N_per_m": -0.1, "outer_atoms_move_out_from_slab_middle_A": {"O": 1.29}}, "ground_state": {"method": "r²SCAN", "program": "dft", "energy_above_hull_meV_per_atom": 28, "magnetic_order": "none"}, "notes_on_the_results": {"notes": ["Relaxing forms new O–O bonds of 1.21 Å.", "It moves O atoms by up to 3.7 Å, so the values are of a face that has rearranged, and may no longer end as it was cut.", "The crystal has no moments, but the slab lies lower with spin, which was started as parallel moments on the O atoms that had paired up. No other start was tried. It ends with a net moment of 4.0 μB. Within atomic spheres, the moments' sizes are 0.54 to 0.59 μB on 4 paired O.", "A thinner slab, which had the same start, ended in another state, with no spin, and with its paired O still bound. It gives 0.97 J/m² and a stress of 1.1 N/m, which doesn't show how the values depend on thickness.", "In the relaxed slab 2 O₂ lie 2.90 Å from any other atom. So the values are those of an oxygen-poor face together with molecular O₂, loose or weakly bound, which a real face may lose.", "The whole of the slab's own gap lies at least 0.5 eV above the crystal's gap. In a thick crystal, charge would pass between the face and the inside and bend the bands, so the ionisation energy and the affinity may be too high by about as much.", "HSE06 wasn't run on this slab, and so gives no band edges, but it gives the crystal a gap of 1.11 eV.", "The values leave out spin–orbit coupling, which takes the crystal's gap from 0.23 to 0.26 eV, and can move both band edges."]}, "run_times": {"this_property": ["The learned potential PET-OMat, first guess at the structure, which DFT may not use (12 atoms): 6 s on 4 vCPUs (AMD EPYC).", "The learned potential PET-OMat, screening and relaxations of candidate slabs, 3 runs (at most 128 atoms): from 46 s (1 face) to 5.9 min (14 faces) on 16 vCPUs (AMD EPYC), summing to 8.8 min.", "r²SCAN relaxation in a fixed cell, 8 runs (cell with vacuum): from 16 s (24 atoms, 25 k-points, 4 steps) to 2.4 min (60 atoms, 35 k-points, 6 steps) on 16 vCPUs (Intel Xeon), summing to 7.5 min.", "r²SCAN single point, 5 runs (cell with vacuum): from 15 s (48 atoms, 9 k-points) to 9.6 min (72 atoms, 64 k-points, spin-polarised) on 16 vCPUs (Intel Xeon), summing to 14 min.", "r²SCAN single point, 10 runs: from 13 s (36 atoms, 12 k-points, cell with vacuum) to 5.0 min (60 atoms, 88 k-points, cell with vacuum) on 16 vCPUs, summing to 13 min.", "r²SCAN single point, 4 runs: from 17 s (24 atoms, 12 k-points, cell with vacuum) to 24 s (12 atoms, 176 k-points) on 4 vCPUs (Intel Xeon), summing to 83 s.", "r²SCAN relaxation in a fixed cell (72 atoms, 25 k-points, spin-polarised, cell with vacuum, 34 steps): 14 min on 16 vCPUs (Intel Xeon).", "r²SCAN single point with band energies (72 atoms, 64 k-points, bands at 20 k-points, spin-polarised, cell with vacuum): 5.7 min on 16 vCPUs (Intel Xeon).", "r²SCAN single point with band energies, 2 runs (cell with vacuum): 42 s (36 atoms, 36 k-points, bands at 38 k-points) and 93 s (60 atoms, 88 k-points, bands at 29 k-points) on 16 vCPUs.", "r²SCAN single point with band energies, 2 runs (12 atoms, bands at 1 k-point): 11 s (126 k-points) and 15 s (112 k-points) on 4 vCPUs (Intel Xeon).", "HSE06 single point with band energies (12 atoms, 112 k-points, bands at 2 k-points): 27 s on 16 vCPUs (Intel Xeon).", "HSE06 single point, 2 runs (12 k-points, cell with vacuum): 53 s (24 atoms) and 2.1 min (36 atoms) on 16 vCPUs.", "Together these used 18 vCPU-hours.", "These runs were for 4 cuts of its faces together."]}}